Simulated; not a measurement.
{"formula": "Ti2Ir3Al", "space_group": "Cmmm", "property": "electric field gradients and quadrupole couplings", "method": {"name": "r²SCAN", "program": "dft", "known_error": "These runs use's own PAW data, which differ from the ground state's."}, "notes": ["The gradients are for atoms at rest. Vzz is the tensor's principal value of largest size. A coupling is the size of eQVzz/h, for the isotope's tabulated quadrupole moment Q (Stone, IAEA, INDC(NDS)-0833, 2021). A site's number counts its element's sites in the structure's order.", "Spin–orbit coupling is left out, which can move the gradients at and beside Ir. In our tests it moved some heavy elements' by next to nothing, and Bi's in Bi₂Se₃ by over half."], "caution": "Some of these results are doubtful; see the notes after them.", "values": {"sites": {"Ti1": {"Vzz_1e21_V_per_m2": -1.01, "asymmetry": 0.83, "isotope": "49Ti", "quadrupole_coupling_size_MHz": 6.05, "highest_NQR_line_MHz": 1.2}, "Ti2": {"Vzz_1e21_V_per_m2": -2.03, "asymmetry": 0.79, "isotope": "49Ti", "quadrupole_coupling_size_MHz": 12.1, "highest_NQR_line_MHz": 2.42}, "Ti3": {"Vzz_1e21_V_per_m2": 1.6, "asymmetry": 0.17, "isotope": "49Ti", "quadrupole_coupling_size_MHz": 9.57, "highest_NQR_line_MHz": 2.05}, "Ir1": {"Vzz_1e21_V_per_m2": -11.2, "asymmetry": 0.15, "Vzz_axis": "along c (towards a neighbouring Ir)", "isotope": "191Ir", "quadrupole_coupling_size_MHz": 220, "highest_NQR_line_MHz": 111}, "Ir2": {"Vzz_1e21_V_per_m2": -8.44, "asymmetry": 0.04, "Vzz_axis": "along c (towards a neighbouring Ir)", "isotope": "191Ir", "quadrupole_coupling_size_MHz": 166, "highest_NQR_line_MHz": 83.2}, "Al": {"Vzz_1e21_V_per_m2": -0.36, "asymmetry": 0.33, "isotope": "27Al", "quadrupole_coupling_size_MHz": 1.28, "highest_NQR_line_MHz": 0.375}}}, "structure": {"cell": {"a": 4.441, "b": 13.402, "c": 5.849}, "sites": [["Ti", "2a", 0, 0, 0], ["Ti", "2d", 0, 0, 0.5], ["Ti", "4i", 0, 0.3354, 0], ["Ir", "4l", 0, 0.5, 0.2492], ["Ir", "8n", 0, 0.1724, 0.2525], ["Al", "4j", 0, 0.3362, 0.5]], "relaxed_in": "r²SCAN", "starting_structure": "a calculated one from the Alexandria database"}, "ground_state": {"method": "r²SCAN", "program": "dft", "energy_above_hull_meV_per_atom": 100, "magnetic_order": "none"}, "notes_on_the_results": {"notes": ["By Löwdin's projections in the DFT code, Ir1's d orbitals hold 8.05 electrons, and dxy + dx²−y² − (dxz + dyz)/2 − dz² is +0.09, with z along the axis of Vzz; Ir2's d orbitals hold 8.08 electrons, and dxy + dx²−y² − (dxz + dyz)/2 − dz² is +0.07, with z along the axis of Vzz. These counts move charge from anions to cations, so they compare only between sites with like neighbours, and to about 0.03 electron. A positive imbalance makes Vzz more positive, but uneven p orbitals, which aren't counted, often outweigh it.", "The gradient at Ir1 and Ir2 is less sure than the known error says.", "At Ti1, Ti2, Ti3 and Al, a coarser mesh of k-points may change the gradient by up to a quarter, or by 0.04 × 10²¹ V/m² where it is small.", "Where the asymmetry is near 1, Vzz's sign and axis say little."]}, "run_times": {"this_property": ["r²SCAN single point with electric field gradients (12 atoms, 1,050 k-points): 2.1 min on 4 vCPUs (Intel Xeon).", "r²SCAN single point with electric field gradients on a coarser k-mesh as a check (12 atoms, 540 k-points): 43 s on 4 vCPUs (Intel Xeon).", "r²SCAN single point (12 atoms, 540 k-points): 11 s on 16 vCPUs (AMD EPYC).", "Together these used 14 vCPU-minutes."]}}